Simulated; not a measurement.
{"formula": "Li3AlN2", "space_group": "Ia-3", "property": "infrared spectrum", "method": {"name": "r²SCAN, from the harmonic vibrations at Γ and the Born charges", "program": "dft", "known_error": "In our tests of r²SCAN on 200 measured infrared and Raman lines of 41 crystals, half of the frequencies were within 1.6% and nine in ten within 7%, soft ones worst, but no intensity was compared with a measurement."}, "notes": ["By symmetry, the optical modes are 5Ag + 5Eg + 17Tg, seen in Raman spectra alone; 19Tu, seen in infrared spectra alone; and 6Au + 6Eu, seen in neither.", "Only a few kinds of bond are examined in naming a mode's motion, so it may also stretch others.", "The lines are at their harmonic, transverse frequencies. Stability away from Γ wasn't calculated. Intensities are areas, averaged over directions and for a mole of the formula as it's written. A relative one has the largest as 100, and is null where symmetry forbids the line. Only the main shares of the kinetic energy are given.", "The remaining notes are on the crystal's structure and ground state.", "The gap in r²SCAN is typically 20 to 30% too narrow, by our tests."], "values": {"infrared_active_lines": 19, "strongest_line_cm-1": 518, "its_intensity_km_per_mol": 983, "total_intensity_km_per_mol": 4148, "highest_polar_longitudinal_frequency_cm-1": 860, "lines": [{"frequency_cm-1": 206, "symmetry": "Au", "relative_intensity": null, "raman_active": false, "kinetic_energy": "Li 57%, Al 32%"}, {"frequency_cm-1": 227, "symmetry": "Tu", "relative_intensity": 0, "raman_active": false, "kinetic_energy": "Li 43%, Al 36%, N 20%"}, {"frequency_cm-1": 239, "symmetry": "Tg", "relative_intensity": null, "raman_active": true, "kinetic_energy": "Al 43%, Li 42%, N 15%"}, {"frequency_cm-1": 252, "symmetry": "Tu", "relative_intensity": 0, "raman_active": false, "kinetic_energy": "Li 51%, Al 35%"}, {"frequency_cm-1": 262, "symmetry": "Eg", "relative_intensity": null, "raman_active": true, "kinetic_energy": "Li 66%, Al 26%"}, {"frequency_cm-1": 266, "symmetry": "Eu", "relative_intensity": null, "raman_active": false, "kinetic_energy": "Li 49%, Al 34%, N 18%"}, {"frequency_cm-1": 275, "symmetry": "Ag", "relative_intensity": null, "raman_active": true, "kinetic_energy": "Li 60%, Al 22%, N 18%"}, {"frequency_cm-1": 278, "symmetry": "Tg", "relative_intensity": null, "raman_active": true, "kinetic_energy": "Li 74%, Al 22%"}, {"frequency_cm-1": 295, "symmetry": "Tg", "relative_intensity": null, "raman_active": true, "kinetic_energy": "Li 53%, Al 39%"}, {"frequency_cm-1": 322, "symmetry": "Tu", "relative_intensity": 0, "raman_active": false, "kinetic_energy": "N 67%, Li 22%"}, {"frequency_cm-1": 329, "symmetry": "Tg", "relative_intensity": null, "raman_active": true, "kinetic_energy": "Li 44%, N 40%, Al 17%"}, {"frequency_cm-1": 334, "symmetry": "Eu", "relative_intensity": null, "raman_active": false, "kinetic_energy": "N 56%, Li 41%"}, {"frequency_cm-1": 335, "symmetry": "Au", "relative_intensity": null, "raman_active": false, "kinetic_energy": "Li 43%, N 36%, Al 21%"}, {"frequency_cm-1": 360, "symmetry": "Tg", "relative_intensity": null, "raman_active": true, "kinetic_energy": "N 52%, Li 38%"}, {"frequency_cm-1": 370, "symmetry": "Tu", "relative_intensity": 2, "raman_active": false, "kinetic_energy": "Li 49%, N 37%"}, {"frequency_cm-1": 396, "symmetry": "Tg", "relative_intensity": null, "raman_active": true, "kinetic_energy": "N 57%, Li 35%"}, {"frequency_cm-1": 401, "symmetry": "Tu", "relative_intensity": 0, "raman_active": false, "kinetic_energy": "Li 47%, N 28%, Al 26%"}, {"frequency_cm-1": 403, "symmetry": "Ag", "relative_intensity": null, "raman_active": true, "kinetic_energy": "Li 78%, Al 19%"}, {"frequency_cm-1": 406, "symmetry": "Tu", "relative_intensity": 31, "raman_active": false, "kinetic_energy": "Li 62%, N 34%"}, {"frequency_cm-1": 407, "symmetry": "Eg", "relative_intensity": null, "raman_active": true, "kinetic_energy": "Li 59%, Al 34%"}, {"frequency_cm-1": 418, "symmetry": "Tu", "relative_intensity": 18, "raman_active": false, "kinetic_energy": "Li 50%, N 34%, Al 17%"}, {"frequency_cm-1": 427, "symmetry": "Tg", "relative_intensity": null, "raman_active": true, "kinetic_energy": "Li 54%, Al 25%, N 21%"}, {"frequency_cm-1": 438, "symmetry": "Tu", "relative_intensity": 0, "raman_active": false, "kinetic_energy": "N 52%, Li 40%"}, {"frequency_cm-1": 438, "symmetry": "Eu", "relative_intensity": null, "raman_active": false, "kinetic_energy": "N 53%, Li 33%"}, {"frequency_cm-1": 449, "symmetry": "Ag", "relative_intensity": null, "raman_active": true, "kinetic_energy": "Li 77%, Al 23%"}, {"frequency_cm-1": 459, "symmetry": "Tu", "relative_intensity": 0, "raman_active": false, "kinetic_energy": "Li 71%, N 22%"}, {"frequency_cm-1": 463, "symmetry": "Tg", "relative_intensity": null, "raman_active": true, "kinetic_energy": "Li 60%, N 21%, Al 19%"}, {"frequency_cm-1": 464, "symmetry": "Tu", "relative_intensity": 49, "raman_active": false, "kinetic_energy": "N 66%, Li 24%"}, {"frequency_cm-1": 471, "symmetry": "Tg", "relative_intensity": null, "raman_active": true, "kinetic_energy": "Li 72%, N 22%"}, {"frequency_cm-1": 485, "symmetry": "Tg", "relative_intensity": null, "raman_active": true, "kinetic_energy": "Li 62%, N 27%"}, {"frequency_cm-1": 494, "symmetry": "Eg", "relative_intensity": null, "raman_active": true, "kinetic_energy": "Li 79%, N 16%"}, {"frequency_cm-1": 499, "symmetry": "Tu", "relative_intensity": 63, "raman_active": false, "kinetic_energy": "Li 65%, N 31%"}, {"frequency_cm-1": 504, "symmetry": "Au", "relative_intensity": null, "raman_active": false, "kinetic_energy": "N 48%, Li 31%, Al 21%"}, {"frequency_cm-1": 510, "symmetry": "Eu", "relative_intensity": null, "raman_active": false, "kinetic_energy": "Li 69%, N 19%"}, {"frequency_cm-1": 518, "symmetry": "Tu", "relative_intensity": 100, "raman_active": false, "kinetic_energy": "Li 56%, N 37%"}, {"frequency_cm-1": 528, "symmetry": "Ag", "relative_intensity": null, "raman_active": true, "kinetic_energy": "N 76%, Li 19%"}, {"frequency_cm-1": 531, "symmetry": "Tg", "relative_intensity": null, "raman_active": true, "kinetic_energy": "Li 69%, N 20%"}, {"frequency_cm-1": 550, "symmetry": "Eg", "relative_intensity": null, "raman_active": true, "kinetic_energy": "N 67%, Li 20%"}, {"frequency_cm-1": 551, "symmetry": "Tg", "relative_intensity": null, "raman_active": true, "kinetic_energy": "Li 80%, Al 15%"}, {"frequency_cm-1": 564, "symmetry": "Au", "relative_intensity": null, "raman_active": false, "kinetic_energy": "Li 65%, N 24%"}, {"frequency_cm-1": 570, "symmetry": "Tu", "relative_intensity": 3, "raman_active": false, "kinetic_energy": "Li 85%"}, {"frequency_cm-1": 578, "symmetry": "Eu", "relative_intensity": null, "raman_active": false, "kinetic_energy": "Li 87%"}, {"frequency_cm-1": 581, "symmetry": "Tu", "relative_intensity": 3, "raman_active": false, "kinetic_energy": "N 59%, Al 27%"}, {"frequency_cm-1": 590, "symmetry": "Tg", "relative_intensity": null, "raman_active": true, "kinetic_energy": "Li 87%"}, {"frequency_cm-1": 593, "symmetry": "Tu", "relative_intensity": 5, "raman_active": false, "kinetic_energy": "Li 87%"}, {"frequency_cm-1": 614, "symmetry": "Tu", "relative_intensity": 38, "raman_active": false, "kinetic_energy": "Li 74%, N 24%"}, {"frequency_cm-1": 624, "symmetry": "Tg", "relative_intensity": null, "raman_active": true, "kinetic_energy": "Li 57%, N 29%"}, {"frequency_cm-1": 630, "symmetry": "Tg", "relative_intensity": null, "raman_active": true, "kinetic_energy": "N 42%, Li 34%, Al 24%", "motion": "stretches Al–N"}, {"frequency_cm-1": 659, "symmetry": "Au", "relative_intensity": null, "raman_active": false, "kinetic_energy": "Li 94%"}, {"frequency_cm-1": 660, "symmetry": "Tu", "relative_intensity": 68, "raman_active": false, "kinetic_energy": "N 70%, Li 19%", "motion": "stretches Al–N"}, {"frequency_cm-1": 665, "symmetry": "Eu", "relative_intensity": null, "raman_active": false, "kinetic_energy": "N 50%, Al 27%, Li 23%"}, {"frequency_cm-1": 677, "symmetry": "Tg", "relative_intensity": null, "raman_active": true, "kinetic_energy": "N 63%, Al 19%, Li 18%", "motion": "stretches Al–N"}, {"frequency_cm-1": 692, "symmetry": "Tu", "relative_intensity": 1, "raman_active": false, "kinetic_energy": "N 74%, Al 16%", "motion": "stretches Al–N"}, {"frequency_cm-1": 708, "symmetry": "Ag", "relative_intensity": null, "raman_active": true, "kinetic_energy": "Li 66%, Al 31%"}, {"frequency_cm-1": 719, "symmetry": "Eg", "relative_intensity": null, "raman_active": true, "kinetic_energy": "Li 75%, Al 22%"}, {"frequency_cm-1": 757, "symmetry": "Tg", "relative_intensity": null, "raman_active": true, "kinetic_energy": "N 68%, Li 20%", "motion": "stretches Al–N"}, {"frequency_cm-1": 808, "symmetry": "Tu", "relative_intensity": 39, "raman_active": false, "kinetic_energy": "N 84%", "motion": "stretches Al–N"}, {"frequency_cm-1": 838, "symmetry": "Au", "relative_intensity": null, "raman_active": false, "kinetic_energy": "N 77%", "motion": "stretches Al–N"}]}, "structure": {"cell": {"a": 9.425}, "sites": [["Li", "48e", 0.1112, 0.1515, 0.3757], ["Al", "16c", 0.1154, 0.1154, 0.1154], ["N", "8a", 0, 0, 0], ["N", "24d", 0.217, 0, 0.25]], "relaxed_in": "r²SCAN", "starting_structure": "a measured one from the Crystallography Open Database"}, "ground_state": {"method": "r²SCAN", "program": "dft", "energy_above_hull_meV_per_atom": 0, "magnetic_order": "none"}, "notes_on_the_results": {"notes": ["The Born charges, as means over directions and each element's atoms, are 0.85 for Li, 2.38 for Al and −2.47 for N. A line's dipole needn't follow from the mean Born charges, since their principal values run from −3.21 to −2.13 for N. A flat surface's strongest phonon polariton, at which the permittivity is −1, lies at 842 cm⁻¹, and most of its motion is that of lines of higher frequency than the one at 518 cm⁻¹."]}, "run_times": {"this_property": ["r²SCAN DFPT Γ-point phonons, permittivity and Born charges with their ground state (48 atoms, 3×3×3 k-mesh, further k-points of its own for the field's response): 2.5 min on 4 vCPUs (Intel Xeon 6975P-C)."]}}